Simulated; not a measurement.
{"formula": "InGa3Te4", "space_group": "P6_3mc", "property": "electric field gradients and quadrupole couplings", "method": {"name": "r²SCAN+rVV10", "program": "dft", "known_error": "In our tests on 74 crystals, 83 quadrupole couplings of various elements lay typically 10% from the measured ones, and within 25% four times in five, though small ones can be far off."}, "notes": ["The gradients are for atoms at rest. Vzz is the tensor's principal value of largest size. A coupling is the size of eQVzz/h, for the isotope's tabulated quadrupole moment Q (Stone, IAEA, INDC(NDS)-0833, 2021). A site's number counts its element's sites in the structure's order.", "Spin–orbit coupling is left out, which can move the gradients at and beside In and Te. In our tests it moved some heavy elements' by next to nothing, and Bi's in Bi₂Se₃ by over half.", "The remaining notes are on the crystal's structure and ground state.", "Without spin–orbit coupling, a narrow gap in r²SCAN+rVV10 of a compound of Sb, Te, Hg or Tl can be too wide as well as too narrow."], "values": {"sites": {"In": {"Vzz_1e21_V_per_m2": -13.7, "asymmetry": 0.0, "isotope": "115In", "quadrupole_coupling_size_MHz": 255, "highest_NQR_line_MHz": 42.5}, "Ga1": {"Vzz_1e21_V_per_m2": -6.8, "asymmetry": 0.0, "Vzz_axis": "along c (towards a neighbouring In)", "isotope": "69Ga", "quadrupole_coupling_size_MHz": 28.1, "highest_NQR_line_MHz": 14.1}, "Ga2": {"Vzz_1e21_V_per_m2": -7.81, "asymmetry": 0.0, "Vzz_axis": "along c (towards a neighbouring Ga)", "isotope": "69Ga", "quadrupole_coupling_size_MHz": 32.3, "highest_NQR_line_MHz": 16.2}, "Ga3": {"Vzz_1e21_V_per_m2": -7.75, "asymmetry": 0.0, "Vzz_axis": "along c (towards a neighbouring Ga)", "isotope": "69Ga", "quadrupole_coupling_size_MHz": 32.0, "highest_NQR_line_MHz": 16.0}, "Te1": {"Vzz_1e21_V_per_m2": -19.5, "asymmetry": 0.0}, "Te2": {"Vzz_1e21_V_per_m2": -19.2, "asymmetry": 0.0}, "Te3": {"Vzz_1e21_V_per_m2": -1.36, "asymmetry": 0.0}, "Te4": {"Vzz_1e21_V_per_m2": -19.3, "asymmetry": 0.0}}}, "structure": {"cell": {"a": 4.126, "c": 34.369}, "sites": [["In", "2a", 0, 0, 0], ["Ga", "2a", 0, 0, 0.0758], ["Ga", "2b", "1/3", "2/3", 0.2489], ["Ga", "2b", "1/3", "2/3", 0.3196], ["Te", "2a", 0, 0, 0.2131], ["Te", "2a", 0, 0, 0.3555], ["Te", "2b", "1/3", "2/3", 0.457], ["Te", "2b", "1/3", "2/3", 0.6119]], "relaxed_in": "r²SCAN+rVV10", "starting_structure": "a calculated one, made by putting other elements into a structure from the Materials Project or the Crystallography Open Database and relaxing it with the learned potential PET-OMat"}, "ground_state": {"method": "r²SCAN+rVV10", "program": "dft", "energy_above_hull_meV_per_atom": 17, "magnetic_order": "none"}, "notes_on_the_results": {"notes": ["By Löwdin's projections, Ga1's p orbital along the axis of Vzz holds 0.78 electrons, and the two across it 0.58 each on average; Ga2's p orbital along the axis of Vzz holds 0.76 electrons, and the two across it 0.58 each on average; Ga3's p orbital along the axis of Vzz holds 0.76 electrons, and the two across it 0.58 each on average. These counts move charge from anions to cations, so they compare only between sites with like neighbours, and to about 0.03 electron. In our tests an imbalance of under 0.2 electron followed the gradient poorly."]}, "run_times": {"this_property": ["r²SCAN+rVV10 single point with electric field gradients (16 atoms, 162 k-points): 24 s on 16 vCPUs (AMD EPYC).", "r²SCAN+rVV10 single point (16 atoms, 162 k-points): 27 s on 16 vCPUs (AMD EPYC).", "Together these used 14 vCPU-minutes."]}}